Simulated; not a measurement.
{"material": "amorphous SiO₂/largely crystalline HfO₂ with an oxide layer of 50% Ga and 50% Po", "family": "dipole layers between amorphous silica and largely crystalline hafnia", "design": {"dopant": "Ga", "codopant": "Po", "share": 50}, "added_cations_1e14_per_cm2": {"Ga": 3.63, "Po": 3.63}, "method": "Learned potentials made this structure. NEP89 quenched the two films, and PET-MAD relaxed them, and then, with every mass set to 25 u, melted the middle of the stack at 5000 K, held it at 3200 K for 4.5 ps, cooled it to 1400 K in 9 ps and then to 100 K, and relaxed it. r²SCAN at 500 eV (PAW, Γ point, dipole correction) then relaxed it for up to 12 steps, towards 0.12 eV/Å. Atoms tagged 0 stayed where the potentials put them, and those tagged 2 moved as one body. The undoped stacks' and crystalline oxides' values were calculated beforehand in the DFT code, with the same PAW files. A threshold shift is the vacuum step of a blank, which is the same stack with a layer of HfO₂, less this stack's.", "check_against_measurements": "This method missed its check: for six elements, differences between mean shifts were 0.32 V off, where 0.25 was allowed and predicting no change gives 0.44. That supports a large change's direction, and not its size. The other quantities are unchecked. No measured shift was compared for Ga. No measured shift was compared for Po.", "limits": "There is no silicon channel, gate metal or fixed charge, and the layer was put at the interface by hand. The potentials have no explicit long-range electrostatics. PET-MAD's energies favour large dipoles more than r²SCAN's do, so it probably exaggerates differences between layers. The slab's free faces can set its gap. The melt's height is fixed by an assumed volume for each oxide, which the added thickness mostly repeats.", "note": "This is one small glass. Its step scatters from glass to glass by 0.6 to 1.2 V, depending on the layer, so only the mean of many is a prediction. A state's shares are as the DFT code divides it among the atoms, and another division would give other shares.", "zero_of_the_shifts": "The blank only adds HfO₂ to HfO₂, which should shift nothing, yet its vacuum step lies 0.26 ± 0.05 V from that of the stack with no layer, for an unknown cause. So the zero of these shifts is unsure by about that much, and those from the blank were mostly more negative than the measured ones.", "threshold_shift_of_all_cells_V": {"mean": -0.516, "standard_error": 0.066, "cells": 127, "mean_from_the_stack_with_no_layer": -0.252}, "r2SCAN": {"vacuum_step_hafnia_less_silica_eV": -1.075, "slab_gap_eV": 3.504, "highest_filled_state_shares": {"O": 0.95, "Si": 0.0, "Hf": 0.04, "Ga": 0.01, "Po": 0.0}, "lowest_empty_state_shares": {"O": 0.45, "Si": 0.03, "Hf": 0.04, "Ga": 0.0, "Po": 0.49}, "threshold_shift_V": -0.544, "largest_force_left_eV_per_angstrom": 0.076, "dopants": {"Ga": {"effective_coordination_number": 4.28, "oxygen_bond_angstrom": 1.883, "share_of_its_oxygens_on_Si": 0.44, "share_of_its_oxygens_on_Hf": 0.69}, "Po": {"effective_coordination_number": 3.75, "oxygen_bond_angstrom": 2.103, "share_of_its_oxygens_on_Si": 0.31, "share_of_its_oxygens_on_Hf": 0.75}}, "Si_O_Si_bridges": 40, "oxygens_on_one_Si": 16, "O_O_bonds": 0}, "structure_from_the_learned_potentials": {"cell_angstrom": [10.5, 10.5, 29.0], "elements": "O O O O O O Si Si O Si Si O Si Si O O O Si O O O O O Si O Si O O O O O O Si O O Si Si Si O Si O O O O Si O O O Si O O Si Si Si O Si O O O Si O Si O O O Si O O O Si O O O Hf O Hf O O Hf O O O O O Hf Hf O O O O O O Hf O Hf O O O O Hf O O O O O O Hf Hf Hf Hf O O Hf O O O Hf Hf O O O Hf O O O Hf Hf Hf O Hf O O O Hf Hf O O Hf O O O O O Hf O Ga O Ga O Po O O Po O O Po Ga O O O O Ga O O Po O", "tags": "0100101101011100000011111000011001011101100101010000111000100011111111112112211222121222121121121111222111121211222221222121222221211211121121111111111111111111111111", "positions_angstrom": [[6.141, 8.973, 7.302], [3.074, 3.355, 13.008], [9.391, 1.949, 9.062], [10.166, 5.298, 6.256], [9.454, 7.854, 11.709], [6.963, 2.756, 8.415], [8.342, 3.21, 9.192], [0.425, 7.313, 11.41], [1.742, 6.793, 5.484], [4.788, 8.802, 10.428], [8.683, 5.002, 6.862], [8.774, 0.127, 11.058], [8.933, 4.212, 15.587], [3.132, 0.656, 13.679], [5.403, 3.307, 6.457], [3.148, 7.397, 7.661], [1.824, 9.548, 7.985], [3.17, 6.574, 6.256], [3.683, 3.306, 8.435], [4.172, 9.455, 9.051], [7.421, 4.56, 15.19], [0.879, 7.69, 9.888], [7.917, 5.358, 12.64], [3.472, 3.313, 10.032], [6.375, 5.333, 10.644], [0.199, 6.823, 6.006], [8.494, 9.266, 6.578], [4.538, 7.1, 5.528], [6.724, 8.22, 5.007], [4.496, 2.267, 10.703], [10.238, 9.395, 14.162], [7.877, 6.436, 6.641], [0.592, 8.653, 8.572], [2.006, 2.888, 10.607], [10.077, 9.801, 9.055], [9.044, 0.41, 9.499], [0.498, 4.883, 13.213], [6.994, 0.39, 16.748], [7.638, 0.006, 8.816], [7.131, 4.369, 11.676], [5.866, 1.218, 15.958], [3.407, 5.007, 6.508], [8.854, 4.558, 8.436], [0.486, 3.298, 12.794], [5.357, 8.448, 5.945], [9.904, 5.049, 14.459], [4.016, 9.436, 6.287], [6.322, 9.233, 10.744], [8.147, 7.855, 5.796], [7.968, 3.675, 6.177], [6.979, 1.038, 6.469], [7.304, 10.127, 7.29], [5.359, 2.042, 12.05], [5.041, 5.709, 9.887], [7.586, 9.639, 13.081], [4.506, 4.257, 7.423], [0.11, 7.644, 7.408], [5.345, 5.358, 8.337], [10.344, 7.575, 16.503], [3.329, 9.028, 7.736], [9.567, 7.525, 5.028], [6.842, 2.643, 6.805], [8.128, 3.463, 10.766], [1.473, 7.976, 12.485], [3.928, 9.023, 11.793], [7.284, 10.218, 11.614], [4.722, 7.232, 10.129], [2.938, 1.533, 15.05], [6.042, 3.452, 12.497], [1.862, 2.63, 12.205], [0.417, 5.715, 11.833], [1.918, 1.047, 12.637], [10.304, 3.807, 23.991], [8.562, 1.196, 19.606], [4.454, 3.786, 19.493], [10.302, 10.498, 22.466], [5.052, 9.379, 22.179], [9.75, 2.771, 18.727], [4.89, 9.742, 18.871], [5.051, 6.657, 21.979], [5.053, 4.128, 22.169], [6.8, 3.808, 23.989], [3.125, 5.785, 20.336], [8.552, 9.383, 22.173], [5.065, 6.05, 19.732], [6.802, 5.246, 22.46], [10.304, 6.614, 23.931], [10.3, 1.364, 23.943], [6.73, 0.25, 20.282], [1.551, 9.378, 22.174], [8.63, 6.666, 18.503], [5.363, 7.948, 19.46], [1.551, 7.905, 23.563], [3.288, 10.194, 20.246], [5.737, 5.22, 16.406], [8.553, 4.133, 22.177], [8.842, 9.296, 18.392], [10.276, 5.276, 20.255], [0.064, 8.088, 20.261], [5.587, 2.341, 20.145], [5.06, 1.407, 21.982], [8.552, 6.66, 21.977], [3.299, 9.054, 23.993], [10.165, 0.194, 20.411], [6.398, 9.521, 17.408], [9.273, 2.656, 15.74], [0.525, 2.231, 17.218], [1.552, 2.659, 23.568], [1.285, 6.437, 19.754], [5.051, 7.907, 23.566], [8.14, 10.163, 15.762], [6.62, 1.162, 11.652], [10.304, 5.244, 22.46], [3.302, 6.611, 23.935], [1.556, 6.655, 21.977], [10.3, 9.055, 23.99], [3.302, 10.492, 22.465], [8.188, 8.059, 16.762], [6.801, 6.614, 23.934], [6.802, 9.056, 23.992], [8.553, 1.412, 21.982], [4.057, 1.512, 16.781], [1.554, 4.126, 22.173], [1.815, 8.224, 18.479], [3.303, 3.805, 23.99], [3.303, 5.244, 22.46], [8.551, 7.91, 23.562], [5.054, 2.66, 23.564], [3.304, 1.363, 23.934], [8.44, 4.534, 18.947], [1.548, 1.405, 21.985], [8.178, 7.415, 14.688], [6.887, 5.412, 20.319], [6.802, 10.498, 22.467], [0.897, 5.762, 16.106], [2.507, 2.523, 17.867], [5.317, 6.086, 14.514], [8.552, 2.66, 23.568], [6.676, 6.905, 16.788], [1.67, 5.397, 17.974], [6.806, 1.365, 23.942], [5.052, 1.316, 18.573], [4.375, 5.734, 17.836], [1.358, 9.826, 19.718], [7.826, 1.255, 17.789], [8.932, 8.388, 13.337], [3.785, 4.852, 10.458], [7.065, 6.077, 14.051], [4.569, 1.095, 13.102], [3.253, 7.755, 13.389], [3.023, 9.617, 14.246], [7.464, 2.893, 20.004], [8.51, 8.051, 19.976], [0.986, 0.394, 18.132], [1.803, 5.379, 14.106], [9.393, 0.721, 14.426], [3.221, 4.236, 18.102], [3.619, 10.082, 17.282], [4.148, 3.71, 16.13], [6.94, 4.308, 17.753], [0.375, 0.781, 15.762], [2.822, 3.598, 14.807], [9.557, 4.918, 16.924], [1.312, 3.704, 15.92], [1.464, 9.021, 16.509], [2.307, 7.325, 15.604]]}, "structure_after_r2SCAN": {"cell_angstrom": [10.5, 10.5, 29.0], "elements": "O O O O O O Si Si O Si Si O Si Si O O O Si O O O O O Si O Si O O O O O O Si O O Si Si Si O Si O O O O Si O O O Si O O Si Si Si O Si O O O Si O Si O O O Si O O O Si O O O Hf O Hf O O Hf O O O O O Hf Hf O O O O O O Hf O Hf O O O O Hf O O O O O O Hf Hf Hf Hf O O Hf O O O Hf Hf O O O Hf O O O Hf Hf Hf O Hf O O O Hf Hf O O Hf O O O O O Hf O Ga O Ga O Po O O Po O O Po Ga O O O O Ga O O Po O", "tags": "0100101101011100000011111000011001011101100101010000111000100011111111112112211222121222121121121111222111121211222221222121222221211211121121111111111111111111111111", "positions_angstrom": [[6.141, 8.973, 7.302], [3.072, 3.671, 13.039], [9.391, 1.949, 9.062], [10.166, 5.298, 6.256], [9.511, 8.081, 11.743], [6.963, 2.756, 8.415], [8.344, 3.213, 9.196], [0.469, 7.513, 11.445], [1.742, 6.793, 5.484], [4.83, 8.853, 10.423], [8.683, 5.002, 6.862], [8.752, 0.227, 11.059], [8.935, 4.624, 15.628], [3.146, 0.983, 13.774], [5.403, 3.307, 6.457], [3.148, 7.397, 7.661], [1.824, 9.548, 7.985], [3.17, 6.574, 6.256], [3.683, 3.306, 8.435], [4.172, 9.455, 9.051], [7.428, 4.985, 15.219], [0.923, 7.756, 9.903], [7.951, 5.485, 12.609], [3.402, 3.436, 10.023], [6.329, 5.323, 10.656], [0.199, 6.823, 6.006], [8.494, 9.266, 6.578], [4.538, 7.1, 5.528], [6.724, 8.22, 5.007], [4.418, 2.451, 10.776], [10.246, 9.821, 14.116], [7.877, 6.436, 6.641], [0.592, 8.653, 8.572], [1.938, 3.082, 10.655], [10.077, 9.801, 9.055], [9.046, 0.414, 9.492], [0.512, 5.17, 13.272], [6.996, 0.867, 16.751], [7.638, 0.006, 8.816], [7.175, 4.447, 11.684], [5.858, 1.716, 15.994], [3.407, 5.007, 6.508], [8.854, 4.558, 8.436], [0.494, 3.569, 12.911], [5.357, 8.448, 5.945], [9.915, 5.418, 14.483], [4.016, 9.436, 6.287], [6.378, 9.235, 10.708], [8.147, 7.855, 5.796], [7.968, 3.675, 6.177], [6.979, 1.038, 6.469], [7.304, 10.127, 7.29], [5.368, 2.161, 12.039], [5.028, 5.761, 9.874], [7.504, 9.831, 13.072], [4.506, 4.257, 7.423], [0.11, 7.644, 7.408], [5.345, 5.358, 8.337], [10.391, 8.044, 16.518], [3.329, 9.028, 7.736], [9.567, 7.525, 5.028], [6.842, 2.643, 6.805], [8.158, 3.52, 10.771], [1.533, 8.189, 12.494], [4.014, 9.157, 11.8], [7.245, 10.31, 11.569], [4.757, 7.281, 10.164], [2.971, 1.916, 15.108], [6.155, 3.491, 12.544], [1.862, 2.915, 12.27], [0.444, 5.923, 11.859], [1.93, 1.347, 12.734], [10.264, 4.345, 23.986], [8.544, 1.716, 19.604], [4.422, 4.349, 19.453], [10.262, 11.036, 22.461], [5.013, 9.917, 22.174], [9.757, 3.239, 18.752], [4.992, 10.264, 19.008], [5.012, 7.195, 21.974], [5.013, 4.666, 22.164], [6.76, 4.346, 23.984], [3.121, 6.339, 20.342], [8.512, 9.921, 22.168], [5.046, 6.58, 19.712], [6.762, 5.784, 22.454], [10.265, 7.152, 23.926], [10.26, 1.902, 23.938], [6.695, 0.718, 20.267], [1.512, 9.916, 22.169], [8.573, 7.152, 18.51], [5.525, 8.463, 19.513], [1.512, 8.443, 23.558], [3.273, 10.683, 20.263], [5.752, 5.775, 16.377], [8.513, 4.67, 22.172], [8.849, 9.759, 18.351], [10.233, 5.795, 20.242], [0.054, 8.58, 20.225], [5.535, 2.946, 20.168], [5.02, 1.944, 21.977], [8.512, 7.198, 21.972], [3.259, 9.592, 23.988], [10.128, 0.68, 20.398], [6.372, 10.054, 17.463], [9.275, 3.07, 15.779], [0.528, 2.666, 17.25], [1.512, 3.196, 23.563], [1.273, 6.923, 19.753], [5.012, 8.445, 23.561], [8.119, 10.614, 15.741], [6.49, 1.205, 11.453], [10.265, 5.782, 22.455], [3.263, 7.149, 23.93], [1.517, 7.193, 21.972], [10.261, 9.593, 23.985], [3.262, 11.03, 22.46], [8.268, 8.51, 16.726], [6.762, 7.152, 23.929], [6.763, 9.594, 23.987], [8.514, 1.95, 21.977], [4.06, 1.953, 16.86], [1.514, 4.663, 22.168], [1.882, 8.682, 18.529], [3.264, 4.343, 23.985], [3.263, 5.782, 22.455], [8.512, 8.448, 23.556], [5.014, 3.198, 23.559], [3.265, 1.901, 23.929], [8.419, 5.048, 18.967], [1.508, 1.943, 21.98], [8.3, 7.716, 14.658], [6.846, 5.908, 20.324], [6.763, 11.036, 22.462], [0.894, 6.216, 16.114], [2.507, 2.997, 17.884], [5.402, 6.515, 14.402], [8.513, 3.198, 23.563], [6.676, 7.462, 16.712], [1.669, 5.869, 17.974], [6.767, 1.903, 23.937], [5.04, 1.855, 18.643], [4.383, 6.306, 17.802], [1.34, 10.302, 19.75], [7.849, 1.736, 17.775], [8.985, 8.759, 13.317], [3.703, 4.984, 10.387], [7.168, 6.407, 13.959], [4.596, 1.311, 13.172], [3.292, 8.066, 13.438], [3.025, 9.936, 14.296], [7.429, 3.4, 19.99], [8.5, 8.565, 19.948], [1.008, 0.826, 18.132], [1.823, 5.727, 14.127], [9.441, 1.124, 14.459], [3.24, 4.745, 18.001], [3.65, 10.54, 17.351], [4.117, 4.231, 16.166], [6.918, 4.875, 17.758], [0.411, 1.19, 15.772], [2.813, 3.995, 14.832], [9.551, 5.372, 16.945], [1.304, 4.12, 15.947], [1.615, 9.452, 16.579], [2.35, 7.705, 15.665]]}, "run_times": ["melt and quench of 2 cells with the learned potential PET-MAD, 64 runs (166 atoms): 2,006 to 6,921 s each on 4 vCPUs (AMD EPYC, Intel Xeon).", "r²SCAN relaxation, 128 runs (166 atoms): 451 to 1,874 s each on 16 vCPUs (AMD EPYC, Intel Xeon).", "HSE06 single point, 4 runs (166 atoms): 658 to 1,834 s each on 16 vCPUs (AMD EPYC, Intel Xeon)."]}